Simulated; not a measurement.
{"title": "F₂ breaking the Ge–Ge back bond of (*Ge)₂GeCl₂, on Ge(100)-(2×1), with one Cl on each dimer atom (after 1 Cl₂)", "sort": "cleavage of a back bond", "process": "chemical etching, by neutral molecules or atoms in a vacuum, with no ions, light or solvent", "equation": "(*Ge)₂GeCl₂ + F₂(g) → (*Ge)GeCl₂F + *GeF", "notation": "A star marks an atom that is bound to the rest of the solid, a dot a dangling bond, and (g) one molecule or atom in the gas.", "surface": "Ge(100)-(2×1), with one Cl on each dimer atom. The surface had already been through (*Ge)₂(*GeCl)GeCl + Cl₂(g) → (*Ge)₂GeCl₂ + *GeCl₂. Each earlier step gave the lowest such product that a search found, whatever its barrier.", "molecules": ["F₂, fluorine"], "series": [{"series": "A molecule breaks one of a surface atom's bonds (the proton's relay: none; the surface: Ge(100)-(2×1), with one Cl on each dimer atom; the site: 1; the bond: to *Ge (a back bond); the atom's end groups: Cl₂; the atom's bonds to the solid: 2; the earlier steps: 1 × Cl₂)", "what_changes": "the etchant", "here": "F₂"}, {"series": "A molecule breaks one of a surface atom's bonds (the etchant: F₂; the proton's relay: none; the atom's end groups: Cl₂; the atom's bonds to the solid: 2; the earlier steps: 1 × Cl₂; the kind of bond: one to the solid)", "what_changes": "the surface and its site", "here": "Ge(100)-(2×1), with one Cl on each dimer atom; site 1; (*Ge)₂GeCl₂; bond to *Ge (a back bond)"}, {"series": "A molecule breaks one of a surface atom's bonds (the etchant: F₂; the proton's relay: none; the surface: Ge(100)-(2×1), with one Cl on each dimer atom; the site: 1; the atom's end groups at first: Cl; the kind of bond: one to the solid; the earlier steps' gas: Cl₂)", "what_changes": "the number of earlier steps on that atom", "here": "1, (*Ge)₂GeCl₂, bond to *Ge (a back bond)"}], "method": {"slab": "The slab was cut from the bulk crystal, with 7 atomic layers and an H-capped back. The lowest 2 layers and their H are held. For this record DFT relaxed all but the 32 held atoms of the slab's 82 (Ge₅₆H₁₆Cl₁₀), in a periodic cell of 11.31 by 11.31 Å at 90° (1.28 nm²) that is 27.5 Å high. The cell's sides and the held atoms' places were set beforehand, with our DFT code, another plane-wave PAW code.", "dft": "Plane-wave PAW DFT in VASP 6.6.1, with a cutoff of 500 eV, a 2×2 mesh of k-points shifted from Γ by 0.5 and 0.5 of a step, Gaussian smearing of 0.01 eV and a dipole correction. Each gas is one molecule in a box, at the same cutoff. The PAW datasets are VASP's Cl_h, F_GW_new, Ge_GW, Ge_d and H_GW, whose projectors are applied in real space on slabs. Of an element's two, the one with the d shell as valence is for its atoms in the bonds that the search named, those that leave, those bound to N, O or F before the step, and a gas's. Structures were converged on r²SCAN+rVV10's own forces, to 0.03 eV/Å unless a doubt says otherwise, by our optimiser, in which a learned potential only chooses the next point. Each energy is then a single point from a fresh start, with its total moment held at a whole number. Where a closed shell on a slab had orbitals that polarise easily, or a narrow gap, a start with opposed moments was tried too, and a triplet if that won, if the gap was narrow or, in r²SCAN+rVV10, if one atom had filled and empty levels close together. A molecule with a small gap was tried at other total moments. Other methods began from r²SCAN+rVV10's moments, and on a slab kept an open shell's total. The lowest state is given, and that search can miss a lower one. The values in HSE06-D3(BJ), rev-vdW-DF2 and RPBE are such single points on r²SCAN+rVV10's structures, and not those methods' own minima or saddles. RPBE has no dispersion term, so can put a state that dispersion binds, as it does a large adsorbed molecule, far too high. Short launches in RPBE start each run, seed its spins, and print the charges of r²SCAN+rVV10's orbitals, which they then hold still. Their energies and forces, of which VASP can warn, aren't used. HSE06's exact exchange is on VASP's coarser grid (PRECFOCK = Fast), which by an estimate puts about 1% of such cases off by 0.02 to 0.05 eV, or over 10% of a small value.", "search": "Paths were searched with the potential PET-MAD (PET-MAD-S 1.6, learned from r²SCAN without spin), with D3(BJ) added. From 2 choices of reacting atoms it relaxed 112 poses with the bonds half made, tried to climb from 21 of them to saddles, and drove the bonds from 26 other starts, and found 5 paths, repeats included. One of the lowest paths was then tried in DFT. A path, or another reaction altogether, may exist. Beside those counts, a second search from 40 new starts, with another learned potential, offered DFT no further path. Paths that begin after some other reaction were refused. That was so for 4 of the first search's tries, so another reaction may come first. Products with no other broken bond were also sought from every side of the bond. In a further try DFT led the etchant to the bond along 2 open lines, which PET-MAD had helped to choose. It also started again from 1 saddle of earlier searches, with the product at any like bond now counting. On a line, one of the etchant's atoms was held near points 0.2 Å apart while the rest relaxed roughly, and was then let go. Saddles were sought freely from the humps of any line that ended as asked. Of 3 starts, 1 gave the step's new bonds with no other change, and 2 took the etchant to another atom or bond. On 1 line of the former, the saddle that was found led elsewhere. That gave no whole path that could be used.", "zero_point_terms": "They are harmonic, from the vibrations of 10 atoms at and around the reacting bonds, with all the others held. DFT's are from central differences of 0.03 Å, which soften the turning of an X–H, so that a free H₂'s or HF's reads up to about 200i cm⁻¹. "}, "known_errors": ["Where 17 saddles from the same search were set against experiments, mostly for small molecules on silicon and metals, r²SCAN+rVV10's energy from the gas was off by 0.38 eV on average (70% of their mean size), and too low in 16. Against seven measured activation energies of eliminations from silanes, halodisilanes and germanes in the gas, r²SCAN+rVV10 with zero-point terms was off by 0.18 eV on average (8%), and missed our mark on the changes between like reactions (0.28 eV off, or about 100% of their mean size). On those molecules ωB97M-V (7%) and CCSD(T) (5%) met our marks. The highest step of one atom's removal didn't predict the measured activation energies of eight whole etches of Si and SiO₂, and missed our mark. Three of those, all by halogens or their atoms, had a stage for which no path to a stable product was found, and the other five were off by 0.8 eV on average (about 80%). These checks, and any counts of repeated searches, are from calculations in our DFT code, another code. The quickest 26 of 28 steps that were searched afresh in both codes had the same sort of outcome, though in one a search found only a part of the path. Their r²SCAN+rVV10 barriers and other energies differed by a mean 0.018 eV (under 2%), and by at most 0.05 eV but for two reaction energies (0.13 and 0.28 eV), whose searches probably found different products. The other 2 weren't compared.", "In a random 44 steps with a whole barrier, a harder search from another seed moved that by a mean 0.04 eV (3%), and lowered no highest saddle by over 0.05 eV, but in two it found only a barrier 0.3 or 0.5 eV (5 or 48%) higher. Of eight with a partial or stray path, it lowered one by 1.05 eV (75% of those barriers' mean). Of 11 with no barrier, it gave a saddle in one. ", "Energies are electronic ones, extrapolated to no smearing, with no zero-point, thermal or entropy terms and no spin–orbit coupling. They hold for this slab and coverage, and the slab's size wasn't varied for this case.", "A surface that earlier steps prepared may not be in its lowest form. "], "doubts": ["In this step both of the molecule's halves form new bonds. A step in which one atom is taken and the rest escapes as a radical wasn't searched, and may be easier.", "Some of these results are doubtful; see the notes after them."], "reacting_bonds": {"mechanism_searched": "The reacting Ge atom gains F, and the Ge atom from which it parts gains F.", "where_the_product's_search_began": "directly", "bonds_to_form": ["Ge49–F83", "Ge41–F84"], "bonds_to_break": ["F83–F84", "Ge49–Ge41"]}, "outcome": "No path for this step was found, so the barrier is unknown. The search ended thus: “A fragment took another site first.” The product is the lowest that a separate search with the potential found, relaxed by DFT. But a freer search for the etchant's first reaction there, which has a record of its own, did find a path on which this bond parts. One line along which DFT led the etchant did end with the step's bonds made and parted, though it gave no saddle that leads there. In r²SCAN+rVV10 its rough points rose by up to 0.19 eV, and its top lay at +0.07 eV from the reactants apart. So from that line's start the barrier is probably no higher than that rise.", "values": [{"quantity": "barrier", "definition": "No path was found.", "eV": null}, {"quantity": "adsorption energy", "definition": "The energy of the adsorbed complex less that of the reactants apart. It's negative where the gas binds, before it reacts. Only places near the reacting sites were searched.", "eV": {"r²SCAN+rVV10": -0.16, "HSE06-D3(BJ)": -0.03, "rev-vdW-DF2": -0.15, "RPBE": 0.08}, "agreement": "The slab's 3 methods with dispersion agree on the sign, and span 0.13 eV, or 81% of r²SCAN+rVV10's value. RPBE, without dispersion, has the opposite sign to r²SCAN+rVV10.", "zero_point_term_to_add_eV": {"r²SCAN+rVV10": 0.01}}, {"quantity": "reaction energy", "definition": "The energy of the surface after the step less that of the reactants apart. It's negative where the step releases energy.", "eV": {"r²SCAN+rVV10": -6.88, "HSE06-D3(BJ)": -6.55, "rev-vdW-DF2": -6.35, "RPBE": -5.73}, "agreement": "The slab's 3 methods with dispersion agree on the sign, and span 0.53 eV, or 8% of r²SCAN+rVV10's value. RPBE, without dispersion, has the same sign as r²SCAN+rVV10.", "zero_point_term_to_add_eV": {"r²SCAN+rVV10": 0.05}}], "states": {"about": "All of these are r²SCAN+rVV10's, unless a key names another method. An atom's number is its place in the cell, and a bonded neighbour is any atom within about 1.3 times the sum of the covalent radii, which at a saddle can be a mere contact. Energies count from the surface before the step, with any arriving gas far away. A slab's gap and edges are those of the whole thin slab at its k-points, surface states and underside included, so they aren't the material's own. Those points omit Γ, so they can overstate even the slab's gap, and serve only to compare states. Where a molecule has no bound empty level, its LUMO is a state of its box. The dipole is the whole cell's, and is positive where its positive end is on top. Bader's charges are left out where their basins were doubtful, and on a slab with covalent bonds between like atoms, where their signs can mislead. Hirshfeld's are on another scale, and are usually several times smaller. ", "in_order": [{"state": "the surface before the step", "is": "a minimum", "lengths_Å": {"Ge49–Ge41": 2.51}, "bonded_neighbours_Å": {"Ge41": "Ge36 2.44, Ge56 2.46, Ge49 2.51, Ge33 2.52", "Ge49": "Cl73 2.14, Cl81 2.22, Ge42 2.41, Ge41 2.51"}, "hirshfeld_charges_e": {"Ge41": 0.01, "Ge49": 0.2}, "gap_eV": {"r²SCAN+rVV10": 1.29, "HSE06-D3(BJ)": 1.66}, "band_edges_from_the_vacuum_eV": {"r²SCAN+rVV10": {"highest_filled": -6.42, "lowest_empty": -5.13}, "HSE06-D3(BJ)": {"highest_filled": -6.68, "lowest_empty": -5.02}}, "dipole_e_Å": -1.16}, {"state": "the arriving gas", "is": "a molecule of F₂", "lengths_Å": {"F83–F84": 1.4}, "bonded_neighbours_Å": {"F83": "F84 1.40", "F84": "F83 1.40"}, "hirshfeld_charges_e": {"F83": 0.0, "F84": 0.0}, "homo_lumo_gap_eV": {"r²SCAN+rVV10": 4.66, "HSE06-D3(BJ)": 7.13}}, {"state": "the adsorbed complex", "is": "a minimum off the path, the lowest that was found with the gas whole, which may lie at another site", "energy_eV": -0.16, "lengths_Å": {"F83–F84": 1.42, "F84–Cl74": 2.71, "F84–Cl75": 3.2}, "bonded_neighbours_Å": {"Cl74": "Ge50 2.16", "Cl75": "Ge51 2.15", "F83": "F84 1.42", "F84": "F83 1.42"}, "hirshfeld_charges_e": {"Cl74": -0.09, "Cl75": -0.11, "F83": -0.02, "F84": -0.01}, "gap_eV": {"r²SCAN+rVV10": 1.17, "HSE06-D3(BJ)": 1.66}, "dipole_e_Å": -1.21}, {"state": "the surface after the step", "is": "a minimum", "energy_eV": -6.88, "lengths_Å": {"Ge49–F83": 1.78, "Ge41–F84": 1.82, "F83–F84": 2.59, "Ge49–Ge41": 3.76}, "bonded_neighbours_Å": {"Ge41": "F84 1.82, Ge36 2.42, Ge56 2.43, Ge33 2.44", "Ge49": "F83 1.78, Cl81 2.12, Cl73 2.19, Ge42 2.45", "F83": "Ge49 1.78", "F84": "Ge41 1.82"}, "hirshfeld_charges_e": {"Ge41": 0.16, "Ge49": 0.34, "F83": -0.2, "F84": -0.19}, "gap_eV": {"r²SCAN+rVV10": 1.45, "HSE06-D3(BJ)": 1.82}, "band_edges_from_the_vacuum_eV": {"r²SCAN+rVV10": {"highest_filled": -6.51, "lowest_empty": -5.06}, "HSE06-D3(BJ)": {"highest_filled": -6.76, "lowest_empty": -4.94}}, "dipole_e_Å": -1.18}]}, "structures": {"about": "Positions in Å of the reacting groups and the atoms that hold them, with the vacuum along +z. The minima and saddles are r²SCAN+rVV10's. The slab is periodic in its plane, so two bonded atoms may be printed a cell apart.", "the surface before the step": "Ge33 2.88 5.61 12.78; Ge36 5.72 2.80 12.51; Ge41 4.45 4.14 14.11; Ge42 7.13 7.24 13.92; Ge49 5.92 5.74 15.37; Ge56 3.43 2.27 15.33; Cl73 4.39 6.61 16.58; Cl81 7.57 5.66 16.84", "the surface after the step": "Ge33 2.82 5.71 12.63; Ge36 5.63 2.79 12.38; Ge41 4.16 4.05 13.83; Ge42 7.23 7.12 14.17; Ge49 5.64 6.75 15.99; Ge56 3.27 2.33 15.28; Cl73 5.77 8.80 16.73; Cl81 5.08 5.69 17.74; F83 4.10 6.81 15.10; F84 5.55 4.69 14.81"}, "notes_on_the_results": {"doubts": ["The layer is crowded, with a Cl of the reacting atom 2.97 Å from another atom's, and the energies include that strain or its relief."]}, "run_times": ["search for the lowest product with the learned potential PET-MAD and D3(BJ), 2 runs (82 to 84 atoms): 243 to 245 s each on 16 vCPUs (AMD EPYC, Intel Xeon).", "r²SCAN+rVV10 relaxation in VASP, with the learned potential PET-MAD choosing the steps, 2 runs (80 to 82 atoms): 641 to 1,161 s each on 16 vCPUs (AMD EPYC).", "r²SCAN+rVV10 single point in VASP, after a rough start in RPBE, 14 runs (80 to 84 atoms): 304 to 1,574 s each on 32 vCPUs (AMD EPYC, Intel Xeon).", "r²SCAN+rVV10 relaxation of a molecule in VASP, with the learned potential PET-MAD choosing the steps, 2 runs (2 atoms): 92 to 123 s each on 8 vCPUs (AMD EPYC).", "r²SCAN+rVV10 single point of a molecule in VASP, after a rough start in RPBE, 2 runs (2 atoms): 95 to 130 s each on 8 vCPUs (AMD EPYC).", "relaxations with the learned potential PET-MAD and D3(BJ) (82 atoms): 171 s on 8 vCPUs (AMD EPYC).", "search for the step's paths with the learned potential PET-MAD and D3(BJ), 2 runs (84 atoms): 2,264 to 4,795 s each on 16 vCPUs (AMD EPYC).", "starts for a second search with the learned potential PET-MAD and D3(BJ), 2 runs (84 atoms): 166 to 324 s each on 8 vCPUs (AMD EPYC, Intel Xeon).", "searches for saddles and their ends with a learned potential, and not DFT, 2 runs (84 atoms): 67 to 93 s each on one shared H100.", "r²SCAN+rVV10 relaxation in VASP, with the learned potential PET-MAD choosing the steps, 9 runs (82 to 84 atoms): 436 to 1,861 s each on 32 vCPUs (AMD EPYC, Intel Xeon).", "r²SCAN+rVV10 search for saddles and their ends in VASP, with the learned potential PET-MAD choosing the steps, 2 runs (84 atoms): 12,868 to 21,004 s each on 32 vCPUs (AMD EPYC).", "rev-vdW-DF2 single point of a molecule in VASP, after a rough start in RPBE (2 atoms): 82 s on 8 vCPUs (AMD EPYC).", "RPBE single point of a molecule in VASP, after a rough start in RPBE (2 atoms): 48 s on 8 vCPUs (AMD EPYC).", "HSE06-D3(BJ) single point of a molecule in VASP, after a rough start in RPBE (2 atoms): 30 s on 8 vCPUs (AMD EPYC).", "rev-vdW-DF2 single point in VASP, after a rough start in RPBE, 6 runs (82 to 84 atoms): 256 to 3,255 s each on 16 vCPUs (AMD EPYC).", "RPBE single point in VASP, after a rough start in RPBE, 6 runs (82 to 84 atoms): 168 to 698 s each on 16 vCPUs (AMD EPYC).", "HSE06-D3(BJ) single point in VASP, after a rough start in RPBE, 6 runs (82 to 84 atoms): 1,250 to 12,392 s each on 32 vCPUs (AMD EPYC, Intel Xeon).", "r²SCAN+rVV10 force constants by finite differences in VASP, 6 runs (82 to 84 atoms): 5,259 to 20,682 s each on 32 vCPUs (AMD EPYC, Intel Xeon).", "r²SCAN+rVV10 force constants by finite differences in VASP (2 atoms): 323 s on 8 vCPUs (AMD EPYC).", "search for open lines to the bond with the learned potential PET-MAD and D3(BJ) (84 atoms): 487 s on 16 vCPUs (AMD EPYC).", "r²SCAN+rVV10 search for a direct attack in VASP, with the learned potential PET-MAD choosing the steps, 3 runs (84 atoms): 4,886 to 17,005 s each on 32 vCPUs (AMD EPYC, Intel Xeon).", "search for an intact product with the learned potential PET-MAD and D3(BJ) (84 atoms): 191 s on 16 vCPUs (Intel Xeon)."]}